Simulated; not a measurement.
{"formula": "K2CaCd2O4", "space_group": "C2/m", "property": "band gap", "method": {"name": "HSE06, without phonons or spin–orbit coupling, but for the values that name the coupling", "program": "dft", "known_error": "In our tests on 31 oxides and halides of Zn, Cd, Ga, In, Ge, Sn or Sb, HSE06's gap was nearly always narrower than the measured one, by 0.55 eV on average."}, "notes": ["HSE06's band edges were sought on its k-mesh, at points where the ground state's bands lie at or near their edges, and where its own levels pointed to a narrower gap. So a place that symmetry doesn't fix is usually taken from those bands, and is only rough.", "Coordinates of k are in the reciprocal axes of the conventional cell."], "structure": {"cell": {"a": 12.537, "b": 3.616, "c": 8.794, "beta": 127.43}, "sites": [["K", "4i", 0.1843, 0, 0.7959], ["Ca", "2a", 0, 0, 0], ["Cd", "4i", 0.3742, 0, 0.6248], ["O", "4i", 0.2167, 0, 0.3217], ["O", "4i", 0.4356, 0, 0.1122]], "relaxed_in": "r²SCAN", "starting_structure": "a calculated one from the Alexandria database"}, "values": {"band_gap_eV": 2.59, "gap_type": "indirect", "valence_top_at": "near k = (0.27, 0, 0.28)", "conduction_bottom_at": "Γ", "least_direct_gap_eV": 2.66, "least_direct_gap_at": "Γ", "band_gap_with_spin_orbit_eV": 2.59}, "ground_state": {"method": "r²SCAN", "program": "dft", "energy_above_hull_meV_per_atom": 22, "band_gap_eV": 1.68, "magnetic_order": "none"}, "notes_on_the_results": {"notes": ["Spin–orbit coupling doesn't change the gap in r²SCAN on this structure, and so is taken not to change HSE06's."]}, "run_times": {"this_property": ["HSE06 single point with band energies (9 atoms, 81 k-points, bands at 7 k-points): 29 s on 16 vCPUs (Intel Xeon).", "r²SCAN+SOC single point with band energies (9 atoms, 60 k-points, with a search for the band edges over many further k-points): 6 s on 16 vCPUs (AMD EPYC).", "Together these used 9.3 vCPU-minutes.", "Of these, the runs added for a study of the band edges with spin–orbit coupling (methods run: r²SCAN+SOC) used 96 vCPU-seconds.", "A calculation may also rest on runs that weren't added for it."]}}